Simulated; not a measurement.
{"step": "Al(CH3)3* + MoO2I2* → Al(CH3)3I* + MoO2I*", "face": "Mo(110)", "about": "Part of a network of reactions for the thermal atomic layer deposition of Mo on itself. The slab was cut from the crystal at rev-vdW-DF2's lattice (a = 3.149 Å), and is 6.7 Å thick, with its lowest 50% of atoms held. In rev-vdW-DF2's tests of this slab with Cl, CO and an adatom, a finer k-mesh than the energies' moved an energy of adsorption by up to 0.03 eV (1.5%), a wider cell (where the site was the same) by 0.02 eV (0.8%), and more held layers by 0.02 eV (0.9%), where the percentages are of those energies' mean size. ", "method": "Plane-wave PAW DFT in our DFT code. rev-vdW-DF2 made the structures and vibrations, from starts that learned potentials proposed, and r²SCAN+rVV10, optB88-vdW and RPBE are single points on those structures. optB88-vdW is close kin to rev-vdW-DF2, so their agreement shows little, and RPBE has no dispersion, so it binds large fragments too weakly. A star marks what is adsorbed. Each fragment is alone in its cell on a clean face, where a film that grows is crowded and rough. Energies are electronic, with no zero-point energy unless they say so. The slab is Mo64, with its lowest 32 atoms held, in a cell of 1.12 nm² by 25 Å, with a dipole correction. Its k-mesh is 2×2 shifted for structures and 3×3 for energies, which are extrapolated from a Gaussian smearing of 0.2 eV. Each energy had a search for lower electronic states. rev-vdW-DF2's also tested for a magnet, and the other methods have spin only where it found one. Wavenumbers are with the slab held still, so by the reduced mass the stretch of a bond to one of its atoms is too low, by up to about half where that atom is much the lighter. Reactants and products are each at their lowest found, and apart, from runs that aren't among those timed here. For a metal complex that any cycle doses, a whole silane, H2, O2, O3 and N2O, that is only among the forms in which it lands from the gas. Atoms count as bonded within 1.22 times the sum of their covalent radii plus 0.1 Å, and hollows of different stacking aren't told apart.", "search": "The learned potential PET-MAD began 36 scans and 80 guesses with the bonds half made, and refined the lowest, which it also tried at 24 other places. Another learned potential climbed from 32 copies of the lowest tops. DFT tried 1 of the lowest paths, and a lower one may exist. Moves between sites and conformers are taken to be faster than the step. One calculator jumped between all these structures, which is the likely cause of any warning on its trajectory's energy.", "known_errors": ["Against 15 barriers of small molecules on Ru, Rh, Ir and NiAl, derived from measurements (three are those of functionals that match molecular beams, one of them RPBE), the mean absolute error was 0.41 eV (46% of the mean size) in rev-vdW-DF2, 0.50 (55%) in r²SCAN+rVV10, 0.35 (39%) in optB88-vdW and 0.16 (18%) in RPBE. On average rev-vdW-DF2 put the 7 from the gas 0.56 eV (77%) too low, the 5 splittings on the surface 0.29 eV (31%) too low and the 3 recombinations 0.28 eV (22%) too high. In rev-vdW-DF2, 29 differences between them of over 0.2 eV (0.87 on average) were 58% off, and 86% had the right sign. So rev-vdW-DF2 missed our pass mark (0.2 eV and 25%, with differences under 50% off and 85% right in sign). RPBE met it. Trends between faces are barely tested. No measured case had a halogen, a precursor or a large ligand, or was on Mo or a silicide.", "In all 26 whole reactions that were checked against tabulated enthalpies (of metal halides, carbonyls and RuO₄), all four methods put the way from the gaseous precursor to the film too far uphill, by a mean 1.6 to 1.9 eV a molecule (47% to 57% of the mean size). Their spread doesn't show this error, and how it's shared among the steps is unknown.", "A random 162 steps were searched again on PET-MAD alone, about three times as hard and from another seed. In rev-vdW-DF2 its top was over 0.1 eV lower (about 14% of a typical barrier) in 24, and that much higher in 11. Only 10 of the lower ones were converged saddles that lead to the products, and those were at most 0.5 eV lower.", "As a test of the program alone, VASP made r²SCAN+rVV10 single points on the same structures for 1099 steps of smaller fragments without spin. Its barriers differed from our DFT code's by a mean 0.004 eV (0.6% of their mean size), and by at most 0.03."], "outcome": "On the lowest proposed path DFT couldn't converge this step's saddle, so the barrier is only an estimate, which may be too high or too low. The top is no stationary point: DFT relaxed it with its reacting coordinates held where PET-MAD's path was highest, and with springs on any other bond within the adsorbate that was about to part. Its distances from the slab were held too, as a first relaxation slid away from that point or was otherwise unsound. ", "reaction_energy_eV": {"rev-vdW-DF2": 0.88, "r²SCAN+rVV10": 1.06, "optB88-vdW": 0.74, "RPBE": 0.6, "range": "0.46 eV, 56% of their mean size (0.32 eV without RPBE)", "signs": "agree"}, "in_rev-vdW-DF2": {"apart": {"Al(CH3)3*": "Al to 3 Mo; C to 1 Mo (×3)", "MoO2I2*": "Mo to 4 Mo; I to 4 Mo (×2); O to 3 Mo (×2)", "Al(CH3)3I*": "I to 3 Mo", "MoO2I*": "Mo to 4 Mo; I to 3 Mo; O to 3 Mo (×2)"}, "at_the_top": {"bonds_to_the_slab_Å": {"Al1–Mo(s)": [2.65, 2.74, 2.74], "C2–Mo(s)": [2.42, 2.46, 2.66], "H3–Mo(s)": [2.1], "H5–Mo(s)": [2.17], "C10–Mo(s)": [2.53], "Mo14–Mo(s)": [2.38, 2.57, 3.03, 3.31], "I16–Mo(s)": [2.78, 3.02, 3.07, 3.38], "O17–Mo(s)": [2.11, 2.14, 2.22], "O18–Mo(s)": [2.04, 2.16, 2.21]}, "own_bonds_Å": {"Al1–C2": 2.42, "C2–H5": 1.14, "Al1–C6": 1.96, "Al1–C10": 2.03, "Mo14–I15": 2.71, "Mo14–I16": 3.05, "Mo14–O17": 2.12, "Mo14–O18": 2.06}, "bader_charge_e": -2.41, "bader_charges_e": {"Al1": 1.78, "C2": -0.6, "C6": -0.7, "C10": -0.76, "Mo14": 0.89, "I15": -0.43, "I16": -0.36, "O17": -1.13, "O18": -1.12}, "work_function_eV": {"clean": 4.84, "with_it": 4.52}, "d_band_centre_of_the_bonded_atoms_when_clean_eV": -0.21, "largest_move_of_a_slab_atom_Å": 0.2, "wavenumbers_cm-1": "55i 24i 2i 41 57 73 79 98 106 127 141 143 151 159 180 203 222 227 241 271 277 299 338 343 372 394 396 489 510 520 600 617 633 672 678 708 1169 1181 1188 1317 1360 1372 1395 1401 1446 2493 2549 2829 2841 2917 2925 2980 2983 3008"}}, "doubts": ["Some of these results are doubtful; see the notes after them."], "notes_on_the_results": {"doubts": ["Al(CH3)3I* has a pose 1.26 eV lower in rev-vdW-DF2 that counts as broken, though its Al–C distance is only 2.77 Å, so its energy depends on where a bond is taken to end.", "MoO2I* is 0.47 eV higher in rev-vdW-DF2 in the lowest pose found with no bond past the usual limit."]}, "run_times": ["a search for a fragment's poses with the learned potential PET-MAD (77 atoms): 574 s on 16 vCPUs (AMD EPYC).", "a search for a step's saddles with the learned potential PET-MAD (82 atoms): 2,696 s on 16 vCPUs (AMD EPYC).", "rev-vdW-DF2 search for a saddle and its ends in our DFT code, with the learned potential PET-MAD choosing the steps (82 atoms): 3,221 s on 16 vCPUs (Intel Xeon).", "rev-vdW-DF2 relaxation of a slab in our DFT code (64 atoms): 29 s on 16 vCPUs (AMD EPYC).", "rev-vdW-DF2 single point on a slab in our DFT code, with a search for lower electronic states, 3 runs (64 to 82 atoms): 20 to 388 s each on 16 vCPUs (AMD EPYC).", "r²SCAN+rVV10 single point on a slab in our DFT code, with a search for lower electronic states, 2 runs (64 to 82 atoms): 166 to 679 s each on 16 vCPUs (AMD EPYC, Intel Xeon).", "optB88-vdW single point on a slab in our DFT code, with a search for lower electronic states, 2 runs (64 to 82 atoms): 41 to 136 s each on 16 vCPUs (AMD EPYC, Intel Xeon).", "RPBE single point on a slab in our DFT code, with a search for lower electronic states, 2 runs (64 to 82 atoms): 44 to 45 s each on 16 vCPUs (AMD EPYC).", "searches for saddles and their ends with a learned potential, and not DFT (82 atoms): 28 s on one shared H100.", "rev-vdW-DF2 relaxation of a held top in our DFT code, with the learned potential PET-MAD choosing the steps (82 atoms): 136 s on 16 vCPUs (AMD EPYC).", "rev-vdW-DF2 force constants of an adsorbate by finite differences in our DFT code, 3 runs (82 atoms): 612 to 765 s each on 16 vCPUs (AMD EPYC, Intel Xeon)."]}